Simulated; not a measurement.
{"formula": "Sc3AsTe3", "space_group": "P6_3/m", "property": "phonon spectrum", "method": {"name": "harmonic phonons by finite displacements in r²SCAN+rVV10", "program": "The DFT code for the forces and phonopy 4.13 for the interpolation, with our own scripts for the force constants and sums", "known_error": "In our tests on crystals that r²SCAN makes metals without moments, the entropy at 298 K was typically 2% from the measured one and at worst 13% too low (13 crystals), the highest optical frequency at Γ, without any longitudinal shift, typically 4% and at worst 14% (14), and the zone's boundary wasn't tested."}, "notes": ["The force constants are from frozen waves at 4 distinct wavevectors, on a superlattice that is at least 7 Å across. The softest waves were calculated again with more k-points.", "The electrons are smeared by 0.15 eV, which weakens any anomaly that comes from the Fermi surface.", "On a superlattice under 10 Å across the displacements may be off by 5% or more, since it has few of the long waves on which they rest.", "The sums over the modes are given whether or not the crystal survives to each temperature, and leave out anharmonicity, thermal expansion and the electrons' part.", "The k-points can move a metal's low modes far: in our tests a denser mesh raised one by half in one metal, and made a large imaginary one real in another.", "An instability that the Fermi surface causes between the calculated wavevectors could be missed, as could a weak one to a uniform strain.", "The Debye temperature is that of a Debye spectrum with the same mean frequency, and can lie far from the usual one, which rests on the sound waves.", "The dispersion's lines are in the reciprocal axes of the conventional cell, and run from Γ up to the wave that doubles the primitive cell. A point with * is interpolated, which is least sure for the lowest branches, and can make a real mode imaginary. On a superlattice under 10 Å across, a low mode with * can be off by half or more, as one was in our test of HfVGe.", "The values leave out spin–orbit coupling."], "caution": "Some of these results are doubtful; see the notes after them.", "values": {"has_imaginary_modes": false, "highest_frequency_cm-1": 284, "optical_frequencies_at_gamma_cm-1": [58, 63, 63, 71, 74, 74, 77, 77, 87, 87, 95, 100, 100, 107, 123, 124, 138, 149, 149, 153, 153, 161, 164, 164, 165, 165, 171, 173, 179, 190, 190, 203, 203, 254, 254, 256, 256, 273, 282], "frequencies_at_zone_boundary_cm-1": {"M": [24, 34, 49, 50, 53, 63, 66, 71, 74, 75, 75, 87, 89, 98, 102, 106, 110, 114, 130, 134, 142, 143, 152, 155, 163, 164, 166, 166, 168, 171, 177, 179, 190, 203, 216, 221, 243, 248, 255, 256, 282, 284], "L": [70, 70, 72, 72, 76, 76, 97, 97, 97, 97, 104, 104, 109, 109, 110, 110, 117, 117, 137, 137, 137, 137, 161, 161, 184, 184, 186, 186, 188, 188, 200, 200, 207, 207, 219, 219, 234, 234, 236, 236, 260, 260], "A": [70, 70, 70, 70, 80, 80, 95, 95, 95, 95, 103, 103, 110, 110, 110, 110, 115, 115, 137, 137, 137, 137, 165, 165, 187, 187, 187, 187, 188, 188, 198, 198, 198, 198, 234, 234, 235, 235, 235, 235, 253, 253]}, "dispersion_cm-1": {"(ζ, 0, 0)": {"ζ = 0": [0, 0, 0, 58, 63, 63, 71, 74, 74, 77, 77, 87, 87, 95, 100, 100, 107, 123, 124, 138, 149, 149, 153, 153, 161, 164, 164, 165, 165, 171, 173, 179, 190, 190, 203, 203, 254, 254, 256, 256, 273, 282], "ζ = 1/4*": [18, 21, 33, 54, 57, 63, 73, 73, 74, 74, 76, 85, 88, 98, 99, 103, 109, 119, 127, 137, 144, 146, 153, 155, 164, 164, 165, 165, 166, 170, 175, 179, 190, 202, 207, 209, 246, 254, 255, 257, 279, 283], "ζ = 1/2": [24, 34, 49, 50, 53, 63, 66, 71, 74, 75, 75, 87, 89, 98, 102, 106, 110, 114, 130, 134, 142, 143, 152, 155, 163, 164, 166, 166, 168, 171, 177, 179, 190, 203, 216, 221, 243, 248, 255, 256, 282, 284]}, "(ζ, ζ, 0)": {"ζ = 0": [0, 0, 0, 58, 63, 63, 71, 74, 74, 77, 77, 87, 87, 95, 100, 100, 107, 123, 124, 138, 149, 149, 153, 153, 161, 164, 164, 165, 165, 171, 173, 179, 190, 190, 203, 203, 254, 254, 256, 256, 273, 282], "ζ = 1/3*": [41, 41, 43, 43, 47, 62, 63, 74, 75, 75, 81, 81, 89, 99, 106, 106, 110, 110, 132, 132, 142, 145, 145, 159, 163, 164, 164, 166, 169, 169, 179, 179, 193, 210, 215, 215, 246, 246, 255, 257, 283, 283], "ζ = 1/2": [24, 34, 49, 50, 53, 63, 66, 71, 74, 75, 75, 87, 89, 98, 102, 106, 110, 114, 130, 134, 142, 143, 152, 155, 163, 164, 166, 166, 168, 171, 177, 179, 190, 203, 216, 221, 243, 248, 255, 256, 282, 284]}, "(0, 0, ζ)": {"ζ = 0": [0, 0, 0, 58, 63, 63, 71, 74, 74, 77, 77, 87, 87, 95, 100, 100, 107, 123, 124, 138, 149, 149, 153, 153, 161, 164, 164, 165, 165, 171, 173, 179, 190, 190, 203, 203, 254, 254, 256, 256, 273, 282], "ζ = 1/4*": [46, 46, 62, 75, 75, 85, 85, 85, 86, 86, 94, 97, 97, 98, 103, 103, 106, 115, 139, 139, 140, 140, 156, 157, 172, 174, 179, 179, 184, 184, 201, 201, 203, 203, 211, 218, 239, 239, 241, 241, 254, 258], "ζ = 1/2": [70, 70, 70, 70, 80, 80, 95, 95, 95, 95, 103, 103, 110, 110, 110, 110, 115, 115, 137, 137, 137, 137, 165, 165, 187, 187, 187, 187, 188, 188, 198, 198, 198, 198, 234, 234, 235, 235, 235, 235, 253, 253]}}, "density_of_states": {"bin_width_cm-1": 20, "percent_of_modes": [0, 1, 4, 11, 13, 13, 6, 7, 9, 10, 9, 7, 6, 2, 1]}, "mean_frequency_cm-1": 147, "mean_frequency_by_element_cm-1": {"Sc": 192, "As": 149, "Te": 102}, "debye_temperature_of_the_mean_frequency_K": 283, "widest_gap_cm-1": 0, "zero_point_energy_meV_per_atom": 27.4, "vibrational_free_energy_meV_per_atom": {"50 K": 27, "100 K": 22, "200 K": 0, "298 K": -33, "600 K": -177, "1000 K": -428}, "vibrational_entropy_J_per_K_mol_atoms": {"50 K": 4.5, "100 K": 13.5, "200 K": 27.5, "298 K": 36.7, "600 K": 53.7, "1000 K": 66.3}, "isochoric_heat_capacity_J_per_K_mol_atoms": {"50 K": 8.7, "100 K": 17.2, "200 K": 22.4, "298 K": 23.8, "600 K": 24.6, "1000 K": 24.8}, "isochoric_specific_heat_at_298_K_J_per_g_K": 0.281, "mean_on_site_force_constant_N_per_m": {"Sc": 105, "As": 104, "Te": 93}, "rms_displacement_along_one_axis_at_298_K_Å": {"Sc": 0.094, "As": 0.085, "Te": 0.096}, "rms_displacement_along_one_axis_at_0_K_Å": {"Sc": 0.048, "As": 0.041, "Te": 0.039}, "rms_displacement_by_axis_at_298_K_Å": {"Sc": {"c": 0.092, "perpendicular to c": 0.095}, "As": {"c": 0.073, "perpendicular to c": 0.09}, "Te": {"c": 0.092, "perpendicular to c": 0.098}}}, "structure": {"cell": {"a": 11.156, "c": 3.929}, "sites": [["Sc", "6h", 0.4946, 0.1482, 0.25], ["As", "2c", "1/3", "2/3", 0.25], ["Te", "6h", 0.3532, 0.311, 0.25]], "relaxed_in": "r²SCAN+rVV10", "starting_structure": "a calculated one from the Open Quantum Materials Database"}, "ground_state": {"method": "r²SCAN+rVV10", "program": "dft", "energy_above_hull_meV_per_atom": 80, "magnetic_order": "none"}, "notes_on_the_results": {"notes": ["The zone's boundary is listed only where a wave doubles the cell. The softest mode there has 65% of its kinetic energy on Te, 23% on Sc and 12% on As, and moves the atoms mostly perpendicular to c.", "The spectrum has no gap wider than 6 cm⁻¹.", "It's calculated as a metal, without LO–TO splitting, so if the real crystal has a gap, the top of each band of modes may be too low.", "The remaining notes are on the crystal's structure and ground state.", "The ground state's bands, in r²SCAN+rVV10, touch or overlap only slightly, and that functional can close a real gap."]}, "run_times": {"this_property": ["r²SCAN+rVV10 single point (14 atoms, 120 k-points): 23 s on 4 vCPUs (AMD EPYC).", "r²SCAN+rVV10 single point, 54 runs: from 21 s (14 atoms, 120 k-points) to 5.6 min (28 atoms, 252 k-points) on 16 vCPUs, summing to 86 min.", "phonopy, phonon spectrum and thermal properties from given force constants (14 atoms): 2 s on 4 vCPUs (AMD EPYC).", "phonopy, phonon density of states from given force constants (14 atoms): 2 s on 4 vCPUs (AMD EPYC).", "phonopy, phonon dispersion from given force constants (14 atoms): 2 s on 4 vCPUs (AMD EPYC).", "Together these used 23 vCPU-hours."]}}